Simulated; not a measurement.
{"formula": "SrNi4O8", "space_group": "R-3m", "property": "a calculation that gave no result", "of": {"calculation": "a search for hops in a learned potential", "settings": {"ion": "Sr", "by": "vacancy"}}, "method": {"name": "a search for hops in a learned potential, for the crystal as relaxed in r²SCAN+U (U = 2.4 eV on Ni)", "program": "UPET 0.3.1, and the DFT code"}, "notes": ["The remaining notes are on the crystal's structure and ground state.", "In our tests on oxides of divalent Mn or Ni, the gap in r²SCAN with a U was mostly too narrow, by up to 1.8 eV.", "r²SCAN+U can choose the wrong magnetic order, or give one to a crystal that really has none."], "caution": "The crystal's structure or ground state is in some doubt; see the notes after the results.", "structure": {"cell": {"a": 5.667, "c": 17.92}, "sites": [["Sr", "3a", 0, 0, 0], ["Ni", "3b", 0, 0, 0.5], ["Ni", "9d", 0.5, 0, 0.5], ["O", "6c", 0, 0, 0.2198], ["O", "18h", 0.1562, 0.8438, 0.1114]], "relaxed_in": "r²SCAN+U (U = 2.4 eV on Ni)", "starting_structure": "a calculated one from the Materials Project"}, "ground_state": {"method": "r²SCAN+U", "program": "dft", "energy_above_hull_meV_per_atom": 38, "magnetic_order": "antiferromagnetic"}, "notes_on_the_results": {"notes": ["No barrier is given for Sr by vacancies in all three directions, since the search in the learned potential failed to reach the saddle of a hop that may decide the barrier. So DFT had no sound path to calculate. The search ran in the learned potential PET-OMat, in a supercell of 104 atoms that repeats every 11.3 Å, with the crystal's lattice held. The vacancy and its saddles were then relaxed again in a cell of 312 atoms (13.6 Å), whose energies are given. The potential has no notion of charge. In PET-OMat the perfect supercell is slightly unstable: relaxed from small random shifts, its atoms end up to 0.19 Å from their sites, and its energy falls by 0.5 meV per atom, or 0.05 eV in all. The hops are those of the distorted supercell, with one of each kind standing for the rest. Energies are counted from the vacancy's lowest form. The lowest hop is one of 5.67 Å along a, with its saddle at 0.98 eV. Of 2 candidate hops, 1 was followed to a saddle. Halfway along, and roughly relaxed by the potential in the smaller cell, one hop whose saddle wasn't reached lies at 3.33 eV. The search broke down there, so that is no result. Its band had its highest image at 9.76 eV when given up, which is no result either. Every barrier, place, length and energy here, but the perfect crystal's, comes from structures that the learned potential relaxed and DFT didn't. Fixed settings of the search for hops, unless a run says otherwise: BFGS relaxes the defect's forms to 0.015 eV/Å or for 150 steps, whichever comes first. Each hop is first relaxed halfway along, in up to 5 of the roomiest ways past the atoms in between. Only hops that may bear on a barrier, and a few more, get a band, by one of those ways. Another way gets one only if its middle lies below that band's top, so a lower way can be missed. A band starts with 5 to 9 images between its ends, and has springs of 1 eV/Å² and the improved tangent. FIRE moves it to 0.3 eV/Å or for 25 steps, and then, with its top image climbing and looser limits for the others, to 0.04 eV/Å or for 80 steps. A band that passes a resting place is split there. A top image that hasn't settled is then moved on its own, by BFGS. A hop is given up if its ends relax to other places, if over 0.12 eV/Å is left on its top image, or if an atom jumps over 2.2 Å between images. In a larger cell BFGS relaxes each form and saddle to 0.01 eV/Å or for 110 steps, with a saddle kept from moving along its band. Any band still running 120 minutes into the search is stopped, and so is any relaxation at 180 minutes. In the supercell the potential has 0.96 eV for the saddle that limits its own easiest path, and on the same structures, with no atom moved, a second potential, MACE-MPA-0, has 0.67 eV.", "The remaining notes are on the crystal's structure and ground state.", "Learned potentials relaxed some other structures of this formula and put them higher, and DFT didn't calculate them, so one may still be lower."]}, "run_times": {"this_calculation": ["The learned potential PET-OMat, relaxations and nudged elastic bands for a vacancy's hops, then single points of the smaller cell in MACE-MPA-0 (103 atoms, at least 1 path, minima and saddles relaxed again with 311 atoms): 14 min on 16 vCPUs (AMD EPYC)."]}}